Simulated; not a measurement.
{"formula": "Hg3ZnS4", "space_group": "P-43m", "property": "point defect", "of": {"defect": "La on Hg's site"}, "method": {"name": "r²SCAN+rVV10 supercell at one k-point, searched from several starting structures in PBEsol, corrected for its size, and set against HSE06's band edges", "program": "VASP 6.6.1, with our DFT code for the band edges and the permittivity, and pydefect 0.10.1 for the correction", "known_error": "Twenty donors' levels were 0.15 eV from measured ones on average, but the seven deeper than 0.1 eV were 0.4 off and the worst 1.4; formation energies were 0.5 eV off for Schottky and Frenkel pairs, nearly all in halides, and a like calculation of neutral oxygen vacancies was 0.8 eV off."}, "notes": ["Charges from +1 to −1 were calculated, in a supercell of 48 atoms whose images lie 10.0 Å apart. There, at one mean-value k-point, away from Γ, VASP relaxed eleven defect structures with PBEsol, and then, with r²SCAN+rVV10, the best at each charge that the defect held. A relaxation stops, often at its first step in the second functional, once it is predicted to gain under 4 meV more in the first or 8 meV in the second, and that gain is counted. One that runs out of steps may have up to 50 meV left. The size correction (after Kumagai and Oba) uses a static permittivity of 18.5, from our DFT code's perturbation theory with r²SCAN. That functional gives this crystal a direct gap of only 0.44 eV, so the permittivity is a rough one, from a coarse k-mesh that avoids the points of high symmetry.", "Only the nearest neighbours are listed, so longer bonds may be left out."], "caution": "Some of these results are doubtful; see the notes after them.", "structure": {"cell": {"a": 5.757}, "sites": [["Hg", "3c", 0, 0.5, 0.5], ["Zn", "1a", 0, 0, 0], ["S", "4e", 0.2343, 0.2343, 0.2343]], "relaxed_in": "r²SCAN+rVV10", "starting_structure": "a calculated one from the Alexandria database"}, "values": {"host_band_gap_eV": 1.04, "stable_charges": [1, 0], "transition_levels": [{"charges": "+1/0", "above_valence_band_eV": 1.04, "below_conduction_band_eV": 0.0, "kind": "shallow donor"}], "formation_energy_with_fermi_level_at_valence_band_top_eV": {"+1": 0.36, "0": 1.4}, "formation_energy_with_fermi_level_in_mid_gap_eV": 0.88, "growth_for_these_energies": {"favours_the_defect": "most", "chemical_potentials_from_elements_at_0_K_eV": {"La": -5.62, "Hg": 0.0}, "in_equilibrium_with": ["the phases into which the crystal would decompose, in its place", "elemental Hg", "solid HgS from the Materials Project", "solid La₂S₃ from the Materials Project"]}}, "ground_state": {"method": "r²SCAN+rVV10", "program": "our DFT code", "energy_above_hull_meV_per_atom": 42, "magnetic_order": "none"}, "notes_on_the_results": {"notes": ["Aligned by the mean electrostatic potential, HSE06's valence-band top lies 0.35 eV below r²SCAN+rVV10's, and its conduction-band bottom 0.30 eV above r²SCAN+rVV10's, whose gap is 0.40 eV with the supercell's settings. These values leave out spin–orbit coupling, which narrows the ground state's gap by 0.04 eV. Unless it is said below, a deep level stays put while those edges move, so its depth changes by that edge's shift.", "The level (+1/0) is shallow: no deeper state of its electron was found by a search that began in PBEsol, and a hydrogen-like model with a calculated band mass of 0.085 free-electron masses binds it by under 0.01 eV.", "At a charge of +1, it has 4 S at 2.74 Å, where Hg had 4 S at 2.55 Å.", "These energies put the crystal 42 meV per atom above its competing phases of other formulas, so it is taken as level with them, which narrows the chemical potentials' range or fixes them.", "Where La has a partly filled d or f shell, its levels are less sure, since r²SCAN misplaces such a shell. At a charge of −1 the extra electrons spread widely from each of the search's usual starting structures that settled in PBEsol, whose conduction band lies too low. So four distorted starting structures were relaxed again at a k-point where that band lies 0.30 eV higher. The lowest structure that kept those electrons localised was relaxed in r²SCAN+rVV10 at the usual k-point, and kept them there too.", "With the Fermi level at the valence-band top, the formation energy is 4.31 eV at a charge of −1. By these runs that charge is never stable, and in a larger cell the defect may not keep it.", "The remaining notes are on the crystal's structure and ground state.", "In r²SCAN+rVV10, a gap as narrow as this crystal's is often half the real one, or less."]}, "run_times": {"this_property": ["Our DFT code, r²SCAN single point, 2 runs (8 atoms): 4 s (54 k-points) and 6 s (256 k-points) on 4 vCPUs (AMD EPYC).", "Our DFT code, r²SCAN single point with band energies, 3 runs (8 atoms): from 5 s (128 k-points, bands at 2 k-points) to 12 s (128 k-points, bands at 48 k-points) on 4 vCPUs (AMD EPYC), summing to 25 s.", "Our DFT code, HSE06 single point with band energies (8 atoms, 5×5×5 k-mesh, bands at 2 k-points): 45 s on 16 vCPUs (AMD EPYC).", "Our DFT code, r²SCAN DFPT permittivity and Born charges with their ground state (8 atoms, 54 k-points): 1.7 min on 4 vCPUs (AMD EPYC).", "Our DFT code, r²SCAN DFPT Γ-point phonons with their ground state (8 atoms, 54 k-points): 9.4 min on 4 vCPUs (AMD EPYC).", "pydefect, finite-size charge corrections, 13 runs: 2 to 3 s each on 4 vCPUs (AMD EPYC), summing to 27 s.", "Its runs, timed or not, include those on the perfect crystal, and any on an element, but not those behind its hull of competing phases."]}}